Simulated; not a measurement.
{"formula": "SmMnTeO6", "space_group": "Cc", "property": "magnetic ground state among collinear orders", "method": {"name": "r²SCAN+U (U = 1.7 eV on Mn)", "program": "our DFT code", "known_error": "On oxides and halides with a U in our tests, it told rightly whether a magnet has a net moment or is an antiferromagnet in 158 of 184, missed measured ordered moments by 0.3 μB on average, and gave an order to 10 of 11 that really have none. Its competing phases and elements may have used any of our builds. Put on one zero, their energies agreed within 0.13 meV per atom in nine of ten, but about one magnetic run in fifty ended in another state."}, "notes": ["The moments are spins alone, and a site's is that within a sphere whose radius is about 0.4 of its atom's shortest bond.", "A label such as O1 counts that element's sites, in the structure's order.", "The values with spin–orbit coupling rest on a further run, with no atom moved and the spins started along c. All the others leave it out. That run, and the one without it on the same k-points, are VASP's in r²SCAN+U, since our DFT code can't add it with our PAW files that hold 4f electrons in the core. VASP's hold them there too.", "Sm is calculated as trivalent, with its 4f electrons held in the core, so their moment and levels are left out. Its PAW file is pslibrary's, regenerated with an added f projector that was set by agreement with VASP.", "Sm's empty 4f level may really lie below the conduction band, and narrow the gap.", "VASP's runs for spin–orbit coupling didn't start from the ground state's filling of the orbitals, and with a U they may have ended in others.", "In our tests on oxides, the gap in r²SCAN with a U missed measured ones by 0.5 eV on average, and was about as often too wide as too narrow.", "The ground state's values with spin–orbit coupling are our DFT code's without it, plus the changes that VASP finds in r²SCAN+U, since our DFT code can't add it with our PAW files that hold 4f electrons in the core."], "caution": "Some of these results are doubtful; see the notes after them.", "values": {"magnetic_order_without_4f_moments": "ferromagnetic", "kind_of_order_is_decided_in_this_method": false, "net_moment_without_4f_moments_μB_per_formula_unit": 4.0, "magnetisation_without_4f_moments_T": 0.4, "site_moments_without_4f_moments_μB": {"Mn": 3.36, "O1": 0.05, "O4": 0.05}, "with_spin_orbit": {"sizes_of_spin_moments_without_4f_moments_μB": {"Mn": 3.36}, "net_spin_moment_without_4f_moments_μB_per_formula_unit": 4.0}, "without_it_on_the_same_k_points": {"sizes_of_spin_moments_without_4f_moments_μB": {"Mn": 3.36}, "net_spin_moment_without_4f_moments_μB_per_formula_unit": 4.0}, "list_of_orders": [{"order": "parallel spins", "energy_meV_per_magnetic_atom": 0}, {"order": "spins opposed in none of the Mn–Mn pairs at 5.11 Å, half at 5.78 Å and half at 5.83 Å", "energy_meV_per_magnetic_atom": 0.4}, {"order": "spins opposed in all of the Mn–Mn pairs at 5.11 Å, half at 5.78 Å and all at 5.83 Å", "energy_meV_per_magnetic_atom": 0.7}, {"order": "spins opposed in none of the Mn–Mn pairs at 5.11 Å, all at 5.78 Å and all at 5.83 Å", "energy_meV_per_magnetic_atom": 0.7}]}, "structure": {"cell": {"a": 5.105, "b": 9.108, "c": 9.989, "beta": 90.96}, "sites": [["Sm", "4a", 0, 0.0014, 0], ["Mn", "4a", 0.0001, 0.3351, 0.2495], ["Te", "4a", -0.0016, 0.3335, 0.7492], ["O", "4a", 0.1289, 0.4788, 0.6319], ["O", "4a", 0.1727, 0.1804, 0.6477], ["O", "4a", 0.1795, 0.1876, 0.143], ["O", "4a", 0.2944, 0.3263, 0.8656], ["O", "4a", 0.3172, 0.3138, 0.3559], ["O", "4a", 0.358, 0.0038, 0.3503]], "relaxed_in": "r²SCAN+U (U = 1.7 eV on Mn)", "starting_structure": "a guess, made by putting other elements into another crystal's structure, and relaxing or resizing it with learned potentials"}, "ground_state": {"method": "r²SCAN+U", "program": "our DFT code", "energy_above_hull_meV_per_atom": 0}, "notes_on_the_results": {"notes": ["By their coarse meshes of k-points, the list's energies can be several meV off.", "The magnetic order is undecided, since the lowest states are too close to rank with confidence. One of them has opposed spins and no net moment, and the values are for another.", "This is the lowest state found from 12 collinear starts. The list's distances and energies, per Mn, are from rougher runs with fewer k-points, on the structure relaxed from parallel spins. With the full k-points, and relaxed only where that promised a gain, the best other state lies 0.4 meV per Mn higher. In the rougher runs, an opposed order at +0.9 meV per Mn has a gap in r²SCAN+U that is 0.20 eV wider than parallel spins'. The list leaves out further states, from +0.9 up.", "The electrons with a U may settle in several states, and this is the lowest that a search found in this cell."]}}